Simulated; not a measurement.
{"formula": "Na4Cr3VO8", "space_group": "R-3m", "property": "magnetic ordering temperature, exchange couplings and magnons", "method": {"name": "r²SCAN linear response, with a classical Monte Carlo", "program": "The DFT code and UppASD 6.0.2"}, "notes": ["These values belong to the calculated collinear order, which may well not be the real one, and another order would have others.", "The spins are turned slightly, with all the electrons free to relax, and the energy is mapped on E = −Σ J e·e over pairs of unit vectors, so a positive J favours parallel spins.", "The response leaves out the U with which the crystal was relaxed.", "The model leaves out anisotropy, which can hold a collinear order against a small gain.", "The Curie–Weiss temperature is much rougher than an ordering temperature, and can have the wrong sign where couplings compete.", "A coupling's neighbours are the number of such pairs that an atom of its first site has, on average.", "The remaining notes are on the crystal's structure and ground state.", "In our tests on oxides, the gap in r²SCAN with a U missed measured ones by 0.5 eV on average, and was about as often too wide as too narrow.", "r²SCAN+U can choose the wrong magnetic order, or give one to a crystal that really has none."], "caution": "Some of these results are doubtful; see the notes after them.", "values": {"neel_temperature_K": null, "mean_field_temperature_K": null, "curie_weiss_temperature_K": -171, "model_keeps_the_order": false, "magnon_bandwidth_meV": null, "mean_spins_with_what_they_induce_μB": {"Cr": 2.93, "V": 1.91}, "chief_couplings": [{"pair": "Cr–Cr", "distance_Å": 2.99, "neighbours": 2.67, "spins": "opposed", "J_meV": -7.6}, {"pair": "Cr–Cr", "distance_Å": 2.99, "neighbours": 1.33, "spins": "parallel", "J_meV": -3.7}, {"pair": "Cr–Cr", "distance_Å": 5.97, "neighbours": 4, "spins": "67% opposed", "J_meV": -0.41}, {"pair": "Cr–Cr", "distance_Å": 5.97, "neighbours": 2, "spins": "67% opposed", "J_meV": -0.12}, {"pair": "Cr–Cr", "distance_Å": 6.33, "neighbours": 6, "spins": "67% opposed", "J_meV": -0.05}, {"pair": "Cr–V", "distance_Å": 2.99, "neighbours": 1.33, "spins": "opposed", "J_meV": -10.5}, {"pair": "Cr–V", "distance_Å": 2.99, "neighbours": 0.667, "spins": "parallel", "J_meV": -5.6}, {"pair": "Cr–V", "distance_Å": 5.17, "neighbours": 2, "spins": "33% opposed", "J_meV": 0.21}, {"pair": "V–V", "distance_Å": 5.97, "neighbours": 6, "spins": "67% opposed", "J_meV": -0.4}]}, "structure": {"cell": {"a": 5.973, "c": 15.919}, "sites": [["Na", "3a", 0, 0, 0], ["Na", "9e", 0.5, 0, 0], ["Cr", "9d", 0.5, 0, 0.5], ["V", "3b", 0, 0, 0.5], ["O", "6c", 0, 0, 0.2328], ["O", "18h", 0.1654, 0.8346, 0.0999]], "relaxed_in": "r²SCAN+U (U = 1 eV on Cr and 1 eV on V)", "starting_structure": "a calculated one from the Alexandria database"}, "ground_state": {"method": "r²SCAN+U", "program": "dft", "energy_above_hull_meV_per_atom": 5, "magnetic_order": "antiferromagnetic", "kind_of_order_is_decided_in_this_method": false}, "notes_on_the_results": {"notes": ["In this calculation it is an insulator.", "All of one atom's couplings add up to: Cr +26.3, V +31.9 meV. In such a sum each counts as positive where it favours this order. The model fades them out between 7 and 14 Å, and each sum is of the faded ones, though the chief couplings are given whole. Pairs that the crystal's symmetry relates have different couplings in this order, which no Heisenberg model on a rigid lattice would give. One cause may be that the order strains the cell, so that the pairs' lengths differ from those listed by up to 0.03 Å. The couplings are therefore averaged, and then add up to: Cr +15.1, V +18.8 meV. In the model, parallel spins lie 32 meV per spin above this order, with the structure held.", "Cooled in UppASD, the model ends in a spiral or canted state, 4.1 meV per spin below this order. That gain is 33.8% of the cooled state's energy. In that state the Cr–V pairs at 2.99 Å that are parallel in this order have a mean cosine of −0.50, and the Cr–Cr pairs at 2.99 Å that are parallel in this order have a mean cosine of −0.50. That is for the averaged couplings. With those that were calculated, a small turn lowers this order's energy.", "In a classical Monte Carlo (UppASD) the cooled state orders at 30 K, against 95 K in mean field. Since that state isn't the collinear order that was calculated, neither of its temperatures is given as a value. Couplings from small turns may not hold so far from the calculated order, so they suggest only that turning some spins would lower it. In one direction its order has next to no stiffness, since its layers or chains are hardly coupled or since couplings cancel, and a lone layer or chain of such spins never quite orders. So the Monte Carlo's figure is only an estimate: the temperature at which the order spreads across the finite sample that was simulated, or across one of its layers. Whether and where the real crystal orders would depend on its anisotropy and on quantum fluctuations, which are left out.", "The response is on a k-mesh of 90 points, with a smearing of 0.05 eV.", "With the same couplings, quantum spins that all had one S would have mean-field and Curie–Weiss temperatures (S + 1)/S times as large as these classical ones. But the model's moments differ in size, and if the real spins do too, no such factor holds.", "For Cr, Mn, Fe and Ni, r²SCAN's couplings are usually too strong (judging by Alaei et al., arXiv:2504.15764). Classical spins order too low, which partly hides that in the temperature.", "The remaining notes are on the crystal's structure and ground state.", "The magnetic order is undecided, since the lowest states are too close to rank with confidence.", "The magnetic order is in doubt, since the runs that ranked the orders may have filled the orbitals differently.", "In its magnetic order, a distortion strains the crystal by up to 0.3% and shifts atoms by up to 0.01 Å, which is averaged out in the structure that is given."]}, "run_times": {"this_property": ["r²SCAN single point (32 atoms, 48 k-points, spin-polarised, light settings): 43 s on 16 vCPUs (Intel Xeon).", "r²SCAN single point with exchange couplings (32 atoms, 90 k-points, spin-polarised): 13 min on 16 vCPUs (Intel Xeon).", "UppASD, classical Heisenberg Monte Carlo temperature scan with the model's ground state (8 spins and 1,160 couplings per cell, supercells of some thousands of spins): 5.8 min on 2 vCPUs (AMD EPYC).", "Together these used 3.7 vCPU-hours."]}}